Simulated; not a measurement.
{"formula": "Rb2Yb2SbP", "space_group": "P4mm", "property": "band gap", "method": {"name": "HSE06, without phonons or spin–orbit coupling, but for the values that name the coupling", "program": "dft", "known_error": "In our tests on two compounds of divalent ytterbium, HSE06's gap without spin–orbit coupling was 0.3 and 0.85 eV narrower than the measured one."}, "notes": ["The change that spin–orbit coupling makes to the gap is from HSE06 made self-consistent with it.", "HSE06 puts ytterbium's filled 4f levels too high, so a gap that starts from them is too narrow, and far too narrow with the coupling.", "The remaining notes are on the crystal's structure and ground state.", "r²SCAN binds trivalent Yb too weakly, by about 0.6 eV for each Yb atom beyond its usual error, and divalent YbCl₂ by 0.4, in our tests against measurement.", "r²SCAN puts ytterbium's filled 4f states too high, so the real gap may be much wider than r²SCAN's."], "structure": {"cell": {"a": 5.086, "c": 8.225}, "sites": [["Rb", "1a", 0, 0, 0], ["Rb", "1b", 0.5, 0.5, 0.2578], ["Yb", "2c", 0.5, 0, 0.6508], ["Sb", "1a", 0, 0, 0.4344], ["P", "1b", 0.5, 0.5, 0.809]], "relaxed_in": "r²SCAN+rVV10", "starting_structure": "a calculated one from the Open Quantum Materials Database"}, "values": {"band_gap_eV": 1.58, "gap_type": "indirect", "valence_top_at": "M", "conduction_bottom_at": "Γ", "least_direct_gap_eV": 1.69, "least_direct_gap_at": "Γ", "band_gap_with_spin_orbit_eV": 1.12, "least_direct_gap_with_spin_orbit_eV": 1.18}, "ground_state": {"method": "r²SCAN+rVV10", "program": "dft", "energy_above_hull_meV_per_atom": 103, "band_gap_eV": 0.2, "band_gap_with_spin_orbit_eV": 0.0, "magnetic_order": "none"}, "notes_on_the_results": {"notes": ["The remaining notes are on the crystal's structure and ground state.", "Spin–orbit coupling takes the ground state's density of states at the Fermi level from 0.00 to 10.20 per eV per atom."]}, "run_times": {"this_property": ["HSE06 single point with band energies (6 atoms, 64 k-points, bands at 2 k-points): 81 s on 16 vCPUs (Intel Xeon).", "HSE06+SOC single point with band energies (6 atoms, 64 k-points, bands at 1 k-point): 4.9 min on 16 vCPUs (AMD EPYC).", "Together these used 1.7 vCPU-hours."]}}